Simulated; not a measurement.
{"formula": "Na2Sr5Cl12", "space_group": "C2/m", "property": "effective masses", "method": {"name": "r²SCAN+rVV10 without spin–orbit coupling or phonons, as the bare bands' conductivity masses, averaged over each edge's carriers at 300 K", "program": "The DFT code and BoltzTraP2 26.3.1", "known_error": "In our tests against HSE06 with spin–orbit coupling, r²SCAN's mean masses were 8% off for the electrons of 12 semiconductors and 13% off for the holes of nine, which were mostly too light."}, "notes": ["A carrier's mass is the harmonic mean over directions.", "The distance to the next band is the least at one k-point, among the states within 0.1 eV of the edge.", "Values are capped at 50 mₑ. A heavier mass is only rough, and the interpolation's noise can make it far too light.", "Coordinates of k are in the reciprocal axes of the conventional cell.", "The remaining notes are on the crystal's structure and ground state.", "The gap of a halide in r²SCAN+rVV10 is typically 25 to 35% too narrow, by our tests."], "values": {"electron_mass_mₑ": 0.47, "electron_masses_by_direction_mₑ": {"along b": 0.45, "at 2° from the normal to the bc plane": 0.48, "at 2° from c": 0.5}, "electron_density_of_states_mass_mₑ": 0.46, "effective_density_of_conduction_states_at_300_K_per_cm3": 7.9e+18, "conduction_bottom_at": "Γ", "distance_to_the_next_conduction_band_eV": 0.41, "hole_mass_mₑ": 2.4, "hole_masses_by_direction_mₑ": {"along b": 0.81, "at 5° from c": 43, "at 5° from the normal to the bc plane": "over 50"}, "hole_density_of_states_mass_mₑ": 5.4, "effective_density_of_valence_states_at_300_K_per_cm3": 3.1e+20, "valence_top_at": "zone-boundary point k = (1, 0, 0)", "distance_to_the_next_valence_band_eV": 0.02}, "structure": {"cell": {"a": 16.076, "b": 7.398, "c": 9.399, "beta": 106.99}, "sites": [["Na", "4g", 0, 0.238, 0], ["Sr", "2c", 0, 0, 0.5], ["Sr", "4i", 0.3086, 0, 0.6525], ["Sr", "4i", 0.3177, 0, 0.1561], ["Cl", "4i", 0.0219, 0, 0.8018], ["Cl", "4i", 0.497, 0, 0.7827], ["Cl", "8j", 0.1531, 0.2516, 0.5677], ["Cl", "8j", 0.1755, 0.2606, 0.0981]], "relaxed_in": "r²SCAN+rVV10", "starting_structure": "a calculated one from the Alexandria database"}, "ground_state": {"method": "r²SCAN+rVV10", "program": "dft", "energy_above_hull_meV_per_atom": 58, "magnetic_order": "none"}, "notes_on_the_results": {"notes": ["Holes, whose edge lies at the zone-boundary point k = (1, 0, 0): 0.81 mₑ along b, 43.1 at 5° from c and 92 at 5° from the normal to the bc plane, with a harmonic mean of 2.37. Their density-of-states mass, with all bands and valleys, is 5.37 mₑ. At the edge's own wavevector, the next band lies 0.07 eV lower. Among the states within 0.1 eV of the edge, that vertical distance falls to about 0.02 eV."]}, "run_times": {"this_property": ["r²SCAN+rVV10 single point with band energies, 5 runs (19 atoms, 3×3×3 k-mesh): from 18 s (bands at 36 k-points) to 58 s (bands at 238 k-points) on 16 vCPUs, summing to 3.6 min.", "BoltzTraP2, band interpolation and Boltzmann transport (19 atoms, 6 bands, 501 irreducible k-points): 5 s on 4 vCPUs (AMD EPYC).", "Together these used 57 vCPU-minutes."]}}